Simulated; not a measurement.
{"property": "local vibrational modes of a defect", "host": "germanium", "formula": "Ge", "defect": "S on a site of Ge", "symbol": "S_Ge", "charge": "+1", "space_group_of_the_host": "Fd-3m", "series": ["Local modes of an atom on a site of Ge in germanium", "Local modes of S_Ge in germanium, by charge", "Local modes of S_Ge(+1) across hosts"], "method": "Every value is calculated by DFT, and not measured, in the plane-wave PAW program VASP 6.6.1, and is in the meta-GGA r²SCAN unless it's under another method's name. The cell has 64 sites, on the measured lattice (at 298 K, doi:10.1107/S0021889875010965), with a shifted 2×2×2 k-mesh, a cutoff of 500 eV and the PAW files Ge_d and S_GW. Its charge has a uniform background, and its forces no correction for that. Each run began with a rough one in PBEsol, from neutral atoms, whose mismatch in charge can set off a BRMIX warning there. The form and spin that it starts from were the lowest at this charge in HSE06, in a search of many sites, shapes and spins in our DFT code, on an earlier build, in which this charge is stable for some Fermi levels. That leaves out states whose carrier spreads into the host's bands. Such a search misses a lower form in about 4% of cases. r²SCAN relaxed that start, and moved the light atom (S#1) by ±0.02 Å along three axes. The other force constants began as the perfect supercell's in r²SCAN, with guessed springs for new bonds. Those that a local mode needs were then calculated, by further moves along it, until at least 95% of it lay along calculated moves. That analysis is by our own code. To compare methods, r²SCAN, the screened hybrid HSE06 and the GGAs PBEsol and RPBE were each set to relax the defect in a cell of 64 sites with one k-point, and to move one light atom there along its stiffest axis. All keep that one lattice. Each method's own would change its values. There is no dispersion term, spin–orbit coupling, temperature or zero-point expansion of the lattice.", "lab_check": "For modes of heavier atoms, r²SCAN passed a check against 45 measured lines in semiconductors, with none in an oxide. It found no mode for one. Its harmonic values of the rest were 2.0% off on average and 9% at worst, and its changes between defects in one host were 8% off, with the right sign in 269 of the 270 that were over 3%. HSE06 was about 2% off, and PBEsol and RPBE 3 to 4% too low. Over both H and heavier atoms, 45 isotope shifts were 4.6% off. Most of the measured lines were read in abstracts, reviews and tables, and no mode in a gap of the host's bands was among them.", "known_error": "No larger cell was tried in this host. In silicon, a cell of this size with this k-mesh mostly gave wavenumbers up to 3% lower than one of 216 sites, and another structure for H beside Pt or Ag. Harder PAW files at 950 eV changed 115 defects' modes by 0.5% on average and 7% at most. Moving every atom changed three defects' by at most 0.2%. A mode near a band's edge can count as local in one cell and not in another, and one can be missed if it's weakly localised, above all in a gap, or if it lies mostly on a displaced neighbour. Under 1,000 cm⁻¹ HSE06's values, which come from its forces, are now and then rough. ", "definitions": "A local mode here lies outside the perfect crystal's phonon bands (over 1% above their top, or in a gap and 2.5% clear of them), and has at least 30% of its kinetic energy on the light atoms and their neighbours. The defect's other atoms may have modes of their own, which are given apart, and only where they were calculated and lie over 2% above the bands. The point group is that of the atoms within about 3 Å of the defect, to 0.05 Å. Modes that it makes degenerate are given as one, at their mean, since the cell's shape and its k-points can split them, and can lower the point group too. Wavenumbers are harmonic unless they're called anharmonic, and are for each element's commonest isotope. Whether a mode shows in infrared absorption or Raman scattering isn't calculated. A light atom's force constants and own wavenumbers are with every other atom held, along its three principal axes, and aren't lines of a spectrum. Its quartiles are those of the wavenumbers among which its kinetic energy along that axis is shared once all atoms move. Inside the host's bands these are rough, since they rest mostly on the perfect crystal's force constants, and are no sharp lines. A small v is a vacancy.", "notes": ["A light atom's bond is 1.4% off that of the search, whose cell had 216 sites, so this cell may be too small for it."], "structure_in_r²SCAN": {"shape": "One S lies on a 4-fold site of Ge, with 4 Ge at 2.52 Å.", "point_group": "Td", "atoms_Å": {"S#1": "0.000 0.000 0.000", "Ge#2": "-1.454 -1.454 1.454", "Ge#3": "1.454 1.454 1.454", "Ge#4": "1.454 -1.454 -1.454", "Ge#5": "-1.454 1.454 -1.454"}, "largest_force_left_eV/Å": 0.002}, "electrons_in_r²SCAN": {"net_spin_μB": 1, "moments_in_the_atoms'_spheres_μB": {"S#1": 0.06, "Ge#2": 0.06, "Ge#3": 0.06, "Ge#4": 0.06, "Ge#5": 0.06}, "least_gap_within_one_spin_at_the_k_point_eV": 0.64, "energies_of_other_net_spins_above_it_unrelaxed_with_64_sites_and_one_k_point_eV": {"3 μB": 1.1}}, "top_of_the_host's_phonon_bands_in_r²SCAN": "297 cm⁻¹, from the force constants of a perfect cell of 216 sites.", "local_modes": "In r²SCAN none was found about S#1, whose motion is shared among the host's own modes, or only weakly localised.", "light_atoms_in_r²SCAN": [{"atom": "S#1", "neighbours_Å": {"Ge#4": 2.519, "Ge#5": 2.519, "Ge#2": 2.519, "Ge#3": 2.519}, "principal_axes": [{"axis": "-0.99 0.11 0.05", "force_constant_eV/Å²": 4.27, "own_wavenumber_cm⁻¹": 191, "quartiles_cm⁻¹": [170, 190, 190]}, {"axis": "-0.03 -0.67 0.74", "force_constant_eV/Å²": 4.24, "own_wavenumber_cm⁻¹": 190, "quartiles_cm⁻¹": [170, 190, 190]}, {"axis": "0.12 0.73 0.67", "force_constant_eV/Å²": 4.22, "own_wavenumber_cm⁻¹": 189, "quartiles_cm⁻¹": [160, 190, 190]}]}], "own_wavenumber_of_S#1_along_its_stiffest_axis": {"by_method_with_64_sites_and_one_k_point_cm⁻¹": {"r²SCAN": 190, "HSE06": 196, "PBEsol": 198, "RPBE": 202}, "methods'_range_as_%_of_their_mean": 6.3}, "bonds_by_method_with_64_sites_and_one_k_point_Å": {"mean from S#1 to Ge#4, Ge#5, Ge#2 and Ge#3": {"r²SCAN": 2.519, "HSE06": 2.514, "PBEsol": 2.509, "RPBE": 2.508}}, "host_crystal": {"primitive_cell_Å": ["0.0000 2.8289 -2.8289", "-2.8285 -2.8288 0.0000", "0.0000 2.8289 2.8289"], "supercell_matrices": {"64 sites": [[2, 4, 2], [2, 0, 2], [2, 0, -2]]}}, "run_times": ["r²SCAN relaxation, force constants and local modes, in VASP, in the small cell, on a 2×2×2 k-mesh (64 atoms): 4,896 s on 32 vCPUs (Intel Xeon).", "r²SCAN relaxation and displacements, in VASP, in the small cell (64 atoms): 1,455 s on 32 vCPUs (AMD EPYC).", "HSE06 relaxation and displacements, in VASP, in the small cell (64 atoms): 3,735 s on 32 vCPUs (AMD EPYC).", "PBEsol relaxation and displacements, in VASP, in the small cell (64 atoms): 514 s on 32 vCPUs (Intel Xeon).", "RPBE relaxation and displacements, in VASP, in the small cell (64 atoms): 951 s on 32 vCPUs (AMD EPYC).", "r²SCAN single point at another spin, in VASP, in the small cell (64 atoms): 142 s on 32 vCPUs (AMD EPYC)."]}